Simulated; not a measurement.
{"material": "amorphous B₀.₇Sc₀.₃O₀.₉₁N₀.₃₉ on GaN", "family": "amorphous insulators on GaN and silicon carbide", "design": {"channel": "GaN", "host": "B", "guest": "Sc", "share": 0.3, "nitrogen": 0.3}, "what": "one cell of amorphous B₀.₇Sc₀.₃O₀.₉₁N₀.₃₉", "formula": "Sc17B39N22O51", "method": "Quenched from the melt with the learned potential PET-MAD, which also gave the vibrations, and relaxed with its cell in r²SCAN (our DFT code). The gap with vibrations is from one snapshot, so its difference from the gap at rest is noisy. A gap is at Γ. It passes over one filled level for every 20 anions, and up to as many empty ones that are spread over fewer than ten atoms. The optical permittivity is from r²SCAN in VASP.", "check_against_measurements": {"summary": "Barriers for holes were compared with 18 photoemission values from three groups, mostly of simple oxides on GaN. A change of insulator within one group's values was 0.63 eV off, against 1.03 eV for predicting no change, but among the metal oxides alone it was hardly better than predicting no change. Barriers for electrons failed the same check (1.6 eV off, no better than no change), and oxynitrides, the interface's own dipole and the other properties are unchecked.", "properties": {"barrier for holes": {"bar": "missed, with an error in a change of 0.63 eV, where 0.5 was allowed and predicting no change gives 1.03", "least_change_taken_as_resolved": "0.65 eV"}}, "failed": {"barrier for electrons": "an error in a change of 1.63 eV, against a bar of 0.50 and 1.60 for predicting no change"}}, "known_limit": "Against 12 measured cases on GaN and SiC, ten of this method's conduction edges were within about 0.8 eV, as often high as low. MgO's was about 3 eV too low, and that of an oxide of Al and Ti 1.5 eV too high. So a change in the barrier for electrons between insulators was no better than predicting none.", "caveats": ["By our own rule, a cell is partly crystallised if its cations' strongest Bragg peak is over half a perfect crystal's. Glassy ones have 0.15 to 0.4 of it, and some lie between.", "The hybrid's gaps of these glasses can miss those of real films by about 2 eV either way. Silica's is 9.9 eV against a measured 8.9 (Afanas'ev and Stesmans, 2000), and MgO's barriers on GaN are 2.3 eV for holes and 0.1 for electrons, against a measured 1.2 and 2.8 (Supardan and colleagues, 2019)."], "quench_ps": 13.8, "partly_crystallised": false, "density_g_cm3": 2.218, "optical_permittivity_zz": 2.983, "gap_ev": {"r2scan": 4.366, "hse06": 5.518, "dielectric_dependent_pbe0": 6.7, "dielectric_dependent_pbe0_with_vibrations": 6.435}, "cations": {"B": {"anions_around": 2.744, "median_bond_angstrom": 1.382}, "Sc": {"anions_around": 5.824, "median_bond_angstrom": 2.148}}, "largest_force_left_ev_angstrom": 0.046, "structure_from_learned_potential": {"lattice_angstrom": [[12.053, 0.0, 0.0], [0.0, 12.053, 0.0], [0.0, 0.0, 12.053]], "sites_fractional": [["O", 0.8538, 0.6597, 0.9489], ["O", 0.2893, 0.7158, 0.03], ["B", 0.2846, 0.8413, 0.5823], ["N", 0.1443, 0.5907, 0.6004], ["O", 0.028, 0.7073, 0.7093], ["B", 0.7193, 0.1809, 0.8919], ["O", 0.486, 0.4982, 0.5117], ["O", 0.3374, 0.5216, 0.3283], ["O", 0.7402, 0.9317, 0.4855], ["B", 0.9431, 0.6286, 0.4522], ["O", 0.3258, 0.7711, 0.2885], ["B", 0.9597, 0.4162, 0.4661], ["O", 0.2544, 0.7949, 0.4775], ["B", 0.4972, 0.6041, 0.5503], ["O", 0.7293, 0.0257, 0.3125], ["B", 0.1699, 0.7086, 0.0208], ["O", 0.975, 0.3526, 0.102], ["B", 0.6592, 0.0045, 0.5377], ["B", 0.727, 0.153, 0.0877], ["O", 0.9281, 0.0295, 0.7482], ["B", 0.7055, 0.4608, 0.5725], ["B", 0.7253, 0.8108, 0.7932], ["B", 0.8877, 0.429, 0.0859], ["B", 0.3814, 0.7293, 0.9643], ["O", 0.8803, 0.4607, 0.974], ["N", 0.1893, 0.434, 0.4528], ["B", 0.5034, 0.7007, 0.1297], ["N", 0.5353, 0.3774, 0.0407], ["N", 0.8223, 0.4736, 0.1688], ["Sc", 0.4298, 0.4302, 0.1729], ["B", 0.7555, 0.5293, 0.2315], ["N", 0.0286, 0.3984, 0.7683], ["O", 0.5294, 0.6229, 0.6627], ["N", 0.0235, 0.6879, 0.3802], ["O", 0.015, 0.1911, 0.9848], ["N", 0.9875, 0.1032, 0.449], ["O", 0.7744, 0.8522, 0.113], ["O", 0.3815, 0.2612, 0.1767], ["B", 0.3241, 0.8153, 0.3899], ["B", 0.1082, 0.4672, 0.8403], ["Sc", 0.9356, 0.7816, 0.0193], ["Sc", 0.1432, 0.4432, 0.0947], ["O", 0.4577, 0.1326, 0.9631], ["Sc", 0.272, 0.623, 0.1949], ["Sc", 0.7458, 0.2465, 0.6537], ["B", 0.9918, 0.2333, 0.0875], ["B", 0.9858, 0.7318, 0.2878], ["N", 0.8281, 0.8533, 0.7559], ["O", 0.0107, 0.9199, 0.5255], ["O", 0.4143, 0.9552, 0.8932], ["N", 0.6577, 0.1493, 0.1723], ["O", 0.2048, 0.8265, 0.6598], ["N", 0.6806, 0.3575, 0.543], ["Sc", 0.3144, 0.8889, 0.7849], ["B", 0.7495, 0.9289, 0.3706], ["Sc", 0.0755, 0.7642, 0.5475], ["O", 0.164, 0.9526, 0.8614], ["O", 0.5358, 0.4159, 0.3067], ["O", 0.1575, 0.5047, 0.2644], ["O", 0.7099, 0.0771, 0.6044], ["Sc", 0.4386, 0.9047, 0.2274], ["N", 0.0132, 0.3152, 0.4762], ["Sc", 0.5457, 0.6877, 0.8431], ["N", 0.724, 0.5639, 0.6082], ["B", 0.8285, 0.8245, 0.2093], ["B", 0.2312, 0.4847, 0.3457], ["Sc", 0.8816, 0.0234, 0.5849], ["N", 0.1005, 0.7801, 0.9635], ["Sc", 0.5254, 0.5805, 0.3477], ["Sc", 0.0428, 0.0821, 0.8717], ["N", 0.922, 0.5137, 0.4529], ["B", 0.9653, 0.2045, 0.503], ["O", 0.6568, 0.84, 0.882], ["O", 0.5505, 0.7871, 0.1916], ["N", 0.2408, 0.1122, 0.1901], ["O", 0.8305, 0.3566, 0.7401], ["N", 0.5446, 0.0, 0.5028], ["N", 0.4925, 0.7244, 0.0126], ["O", 0.1297, 0.631, 0.093], ["Sc", 0.5116, 0.2163, 0.0852], ["O", 0.0988, 0.1958, 0.7507], ["B", 0.0622, 0.2919, 0.7597], ["B", 0.0417, 0.9955, 0.4423], ["B", 0.9042, 0.9304, 0.8052], ["B", 0.5233, 0.0847, 0.4177], ["O", 0.1078, 0.9737, 0.3556], ["N", 0.9672, 0.9199, 0.9082], ["O", 0.6885, 0.5865, 0.2913], ["O", 0.4964, 0.6864, 0.4752], ["B", 0.6426, 0.0745, 0.2607], ["B", 0.1657, 0.5103, 0.5323], ["O", 0.8843, 0.5377, 0.799], ["B", 0.1019, 0.6218, 0.7079], ["O", 0.8905, 0.1976, 0.5891], ["O", 0.5343, 0.0482, 0.3001], ["B", 0.4575, 0.0208, 0.9716], ["O", 0.3033, 0.4928, 0.0991], ["O", 0.1766, 0.2456, 0.3782], ["O", 0.1448, 0.424, 0.9324], ["B", 0.4474, 0.929, 0.5157], ["B", 0.0854, 0.8801, 0.9065], ["O", 0.4679, 0.6098, 0.1845], ["B", 0.8698, 0.5559, 0.915], ["O", 0.377, 0.7392, 0.8498], ["N", 0.3841, 0.8984, 0.6088], ["Sc", 0.8568, 0.6807, 0.6914], ["O", 0.5032, 0.1895, 0.4351], ["O", 0.9086, 0.6989, 0.5353], ["Sc", 0.0895, 0.1311, 0.2928], ["O", 0.5114, 0.9758, 0.0699], ["B", 0.9092, 0.4258, 0.7674], ["Sc", 0.6215, 0.8545, 0.0404], ["Sc", 0.5348, 0.35, 0.4523], ["O", 0.7863, 0.8394, 0.317], ["B", 0.6475, 0.6314, 0.6647], ["N", 0.9361, 0.7752, 0.1977], ["O", 0.5716, 0.5286, 0.893], ["B", 0.271, 0.227, 0.1681], ["B", 0.1296, 0.3258, 0.4343], ["O", 0.4042, 0.8996, 0.4056], ["O", 0.3017, 0.9192, 0.1299], ["O", 0.6727, 0.1969, 0.8014], ["B", 0.5546, 0.453, 0.9648], ["O", 0.9804, 0.1696, 0.1785], ["N", 0.7694, 0.1622, 0.988], ["N", 0.6861, 0.7104, 0.7417], ["O", 0.1328, 0.5715, 0.8047], ["O", 0.189, 0.2949, 0.143], ["B", 0.2656, 0.0145, 0.1538]]}, "structure_after_r2scan": {"lattice_angstrom": [[12.188, -0.628, -0.028], [-0.628, 12.313, -0.158], [-0.028, -0.158, 11.558]], "sites_fractional": [["O", 0.8726, 0.6518, 0.9166], ["O", 0.2986, 0.7463, 0.0418], ["B", 0.2795, 0.8484, 0.5928], ["N", 0.1335, 0.5983, 0.6003], ["O", 0.0256, 0.7048, 0.7227], ["B", 0.7057, 0.2053, 0.9119], ["O", 0.4816, 0.4783, 0.5037], ["O", 0.3308, 0.5034, 0.3143], ["O", 0.7338, 0.9546, 0.4595], ["B", 0.9353, 0.6099, 0.4586], ["O", 0.3243, 0.7755, 0.2875], ["B", 0.9445, 0.4004, 0.4614], ["O", 0.2483, 0.8005, 0.4816], ["B", 0.496, 0.5854, 0.5422], ["O", 0.7179, 0.9974, 0.2575], ["B", 0.1796, 0.7279, 0.0247], ["O", 0.9796, 0.3496, 0.1027], ["B", 0.6601, 0.0012, 0.5401], ["B", 0.7385, 0.1995, 0.1174], ["O", 0.9374, 0.0293, 0.7535], ["B", 0.6852, 0.4338, 0.5906], ["B", 0.7301, 0.8062, 0.7909], ["B", 0.9032, 0.425, 0.0843], ["B", 0.3893, 0.7484, 0.9704], ["O", 0.9411, 0.4868, 0.9881], ["N", 0.1711, 0.4412, 0.4476], ["B", 0.5085, 0.705, 0.1372], ["N", 0.5151, 0.3961, 0.0441], ["N", 0.814, 0.4462, 0.151], ["Sc", 0.3797, 0.4183, 0.156], ["B", 0.7526, 0.5043, 0.2137], ["N", 0.0339, 0.3894, 0.7473], ["O", 0.5238, 0.6093, 0.6595], ["N", 0.0137, 0.6763, 0.3855], ["O", 0.0103, 0.1923, 0.9842], ["N", 0.9893, 0.0943, 0.4568], ["O", 0.7935, 0.8342, 0.1014], ["O", 0.3735, 0.2441, 0.1729], ["B", 0.3213, 0.8212, 0.3933], ["B", 0.1144, 0.4612, 0.8235], ["Sc", 0.9459, 0.7785, 0.0111], ["Sc", 0.1416, 0.4545, 0.0679], ["O", 0.5138, 0.1454, 0.0167], ["Sc", 0.2769, 0.6291, 0.191], ["Sc", 0.7294, 0.2205, 0.6551], ["B", 0.9822, 0.2326, 0.0892], ["B", 0.9837, 0.7194, 0.2894], ["N", 0.8378, 0.8467, 0.7603], ["O", 0.0038, 0.9136, 0.5248], ["O", 0.4253, 0.9907, 0.9092], ["N", 0.6795, 0.1833, 0.2133], ["O", 0.1986, 0.8376, 0.671], ["N", 0.656, 0.3313, 0.5535], ["Sc", 0.3231, 0.9094, 0.8021], ["B", 0.7492, 0.9314, 0.3425], ["Sc", 0.064, 0.7654, 0.5548], ["O", 0.1801, 0.9746, 0.8725], ["O", 0.5186, 0.3856, 0.2898], ["O", 0.1527, 0.5092, 0.251], ["O", 0.713, 0.0389, 0.6364], ["Sc", 0.4528, 0.906, 0.2307], ["N", 0.9978, 0.3053, 0.4652], ["Sc", 0.5377, 0.6953, 0.8367], ["N", 0.7099, 0.5365, 0.6292], ["B", 0.8437, 0.8159, 0.2047], ["B", 0.2204, 0.482, 0.3356], ["Sc", 0.8792, 0.0121, 0.5879], ["N", 0.1151, 0.7989, 0.9716], ["Sc", 0.5304, 0.5525, 0.334], ["Sc", 0.0586, 0.088, 0.8745], ["N", 0.913, 0.495, 0.453], ["B", 0.9485, 0.1935, 0.4905], ["O", 0.6597, 0.839, 0.8785], ["O", 0.5619, 0.7917, 0.2029], ["N", 0.2, 0.124, 0.1512], ["O", 0.8373, 0.3245, 0.7357], ["N", 0.547, 0.0147, 0.5136], ["N", 0.4958, 0.7315, 0.0168], ["O", 0.1372, 0.6393, 0.0837], ["Sc", 0.5335, 0.26, 0.137], ["O", 0.1054, 0.1979, 0.7401], ["B", 0.0687, 0.2881, 0.7448], ["B", 0.0364, 0.9906, 0.4415], ["B", 0.9161, 0.9289, 0.8095], ["B", 0.518, 0.0858, 0.421], ["O", 0.0972, 0.9756, 0.3469], ["N", 0.985, 0.9222, 0.9118], ["O", 0.6906, 0.5603, 0.2753], ["O", 0.5031, 0.6619, 0.4617], ["B", 0.6505, 0.08, 0.2572], ["B", 0.1504, 0.5186, 0.529], ["O", 0.8915, 0.5081, 0.7921], ["B", 0.0944, 0.6253, 0.7139], ["O", 0.8547, 0.1791, 0.5553], ["O", 0.5446, 0.0529, 0.3042], ["B", 0.4876, 0.0383, 0.9972], ["O", 0.3002, 0.5188, 0.0707], ["O", 0.1653, 0.2556, 0.3685], ["O", 0.165, 0.4116, 0.9038], ["B", 0.448, 0.9401, 0.529], ["B", 0.1014, 0.8958, 0.915], ["O", 0.4672, 0.613, 0.1887], ["B", 0.9005, 0.5498, 0.906], ["O", 0.383, 0.7631, 0.8527], ["N", 0.3839, 0.9057, 0.6232], ["Sc", 0.8518, 0.6636, 0.7126], ["O", 0.4665, 0.1729, 0.4362], ["O", 0.9021, 0.675, 0.5475], ["Sc", 0.0765, 0.1278, 0.289], ["O", 0.533, 0.9688, 0.0803], ["B", 0.9161, 0.403, 0.755], ["Sc", 0.6382, 0.8587, 0.0476], ["Sc", 0.5142, 0.3308, 0.4493], ["O", 0.8067, 0.8475, 0.3133], ["B", 0.6418, 0.6138, 0.6704], ["N", 0.9419, 0.762, 0.195], ["O", 0.5566, 0.5438, 0.8912], ["B", 0.2622, 0.2308, 0.1488], ["B", 0.1139, 0.3287, 0.4265], ["O", 0.4068, 0.9049, 0.4133], ["O", 0.3194, 0.9644, 0.1651], ["O", 0.6595, 0.193, 0.8152], ["B", 0.5359, 0.4699, 0.9657], ["O", 0.9626, 0.1729, 0.184], ["N", 0.7644, 0.2198, 0.0093], ["N", 0.6855, 0.7047, 0.7374], ["O", 0.1225, 0.5713, 0.8106], ["O", 0.2177, 0.3247, 0.1279], ["B", 0.2605, 0.0413, 0.1581]]}, "run_times": ["r²SCAN and HSE06 on the channel's crystal in our DFT code (4 atoms): 11 s on 16 vCPUs (Intel Xeon).", "melt, quench and vibrations of the glass with PET-MAD, 6 runs (129 atoms): 2,625 to 3,085 s each on 4 vCPUs (AMD EPYC).", "r²SCAN relaxation of the glass in our DFT code, 6 runs (129 atoms): 164 to 560 s each on 16 vCPUs (AMD EPYC, Intel Xeon).", "levels of the glass in our DFT code, once with HSE06 and twice with dielectric-dependent PBE0, 6 runs (129 atoms): 253 to 499 s each on 16 vCPUs (AMD EPYC).", "melt and quench of the insulator on the channel with PET-MAD, 10 runs (314 atoms): 795 to 2,002 s each on 16 vCPUs (AMD EPYC, Intel Xeon).", "r²SCAN relaxation of the stack in our DFT code, 10 runs (404 atoms): 683 to 1,502 s each on 16 vCPUs (AMD EPYC, Intel Xeon)."]}